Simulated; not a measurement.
{"material": "amorphous SiO₂/largely crystalline HfO₂ with an oxide layer of 75% Ce and 25% Gd", "family": "dipole layers between amorphous silica and largely crystalline hafnia", "design": {"dopant": "Ce", "codopant": "Gd", "share": 25}, "added_cations_1e14_per_cm2": {"Ce": 5.44, "Gd": 1.81}, "method": "Learned potentials made this structure. NEP89 quenched the two films, and PET-MAD relaxed them, and then, with every mass set to 25 u, melted the middle of the stack at 5000 K, held it at 3200 K for 4.5 ps, cooled it to 1400 K in 9 ps and then to 100 K, and relaxed it. r²SCAN in VASP at 420 eV (PAW, Γ point, dipole correction) then relaxed it for up to 12 steps, towards 0.12 eV/Å. Atoms tagged 0 stayed where the potentials put them, and those tagged 2 moved as one body. A threshold shift is the vacuum step of a blank, which is the same stack with a layer of HfO₂, less this stack's. The learned potential is poor for open 4f shells, so it melted Y in place of Gd, and only the DFT relaxation tells the two apart. There Gd is trivalent, with its 4f electrons held in the core, so their levels are left out of the gap. Our DFT code has no PAW file of Eu, Gd or Yb with 4f in the core, so VASP calculated these cells. The undoped ones are our DFT code's.", "check_against_measurements": "This method missed its check: for six elements, differences between mean shifts were 0.32 V off, where 0.25 was allowed and predicting no change gives 0.44. That supports a large change's direction, and not its size. The other quantities are unchecked. No measured shift was compared for Ce. Measured with Gd alone, in other stacks: about −0.35 V from a cap of unknown dose, though +0.11 V without the gate's silicon overlayer (Caraveo-Frescas et al., Applied Physics Letters, 2012).", "limits": "There is no silicon channel, gate metal or fixed charge, and the layer was put at the interface by hand. The potentials have no explicit long-range electrostatics. PET-MAD's energies favour large dipoles more than r²SCAN's do, so it probably exaggerates differences between layers. The slab's free faces can set its gap. The melt's height is fixed by an assumed volume for each oxide, which the added thickness mostly repeats.", "note": "This is one small glass. Its step scatters from glass to glass by 0.6 to 1.2 V, depending on the layer, so only the mean of many is a prediction. A state's shares are of its weight inside VASP's PAW spheres, and another division would give other shares.", "zero_of_the_shifts": "The blank only adds HfO₂ to HfO₂, which should shift nothing, yet its vacuum step lies 0.26 ± 0.05 V from that of the stack with no layer, for an unknown cause. So the zero of these shifts is unsure by about that much, and those from the blank were mostly more negative than the measured ones.", "threshold_shift_of_all_cells_V": {"mean": -0.508, "standard_error": 0.065, "cells": 121, "mean_from_the_stack_with_no_layer": -0.233}, "r2SCAN": {"vacuum_step_hafnia_less_silica_eV": -0.147, "slab_gap_eV": 0.785, "highest_filled_state_shares": {"Si": 0.0, "O": 0.93, "Hf": 0.05, "Ce": 0.02, "Gd": 0.01}, "lowest_empty_state_shares": {"Si": 0.0, "O": 0.01, "Hf": 0.0, "Ce": 0.99, "Gd": 0.0}, "threshold_shift_V": -1.38, "largest_force_left_eV_per_angstrom": 0.202, "dopants": {"Ce": {"effective_coordination_number": 4.77, "oxygen_bond_angstrom": 2.218, "share_of_its_oxygens_on_Si": 0.52, "share_of_its_oxygens_on_Hf": 0.43}, "Gd": {"effective_coordination_number": 5.81, "oxygen_bond_angstrom": 2.361, "share_of_its_oxygens_on_Si": 0.23, "share_of_its_oxygens_on_Hf": 0.77}}, "Si_O_Si_bridges": 41, "oxygens_on_one_Si": 14, "O_O_bonds": 0}, "structure_from_the_learned_potentials": {"cell_angstrom": [10.5, 10.5, 29.0], "elements": "Si O O O O O O O O O Si O Si O O Si Si Si O O O O Si O O O O O Si O O Si O O O Si Si O O O O O O O O Si O Si O O Si Si Si O Si Si Si Si O O Si O O Si O O O Si O O Si O O O Hf Hf Hf O O Hf Hf O O O O Hf O O O Hf O O Hf O O O Hf O O Hf Hf Hf O Hf O O O O Hf O Hf O O O Hf Hf O O O O Hf O Hf O Hf O O O O Hf O O O O O O O Hf O O O O Hf Hf O O O Ce O Ce Gd Ce O O O O O O Ce Ce O Ce O O Gd O O", "tags": "10111111100010110000100100100100111111000100100010111111100011001100011121121111111122221112121212122121122122222111212221212212122211211121122211111111111111111111111", "positions_angstrom": [[7.11, 5.154, 13.58], [1.604, 3.578, 8.45], [8.852, 1.586, 9.63], [0.415, 2.828, 10.638], [7.858, 5.456, 12.149], [7.978, 9.63, 9.614], [7.108, 10.143, 12.152], [4.384, 5.69, 10.68], [5.367, 9.32, 10.388], [5.848, 6.997, 8.813], [1.526, 3.075, 6.917], [8.261, 9.441, 5.186], [7.484, 9.672, 13.766], [1.726, 1.472, 6.852], [9.94, 6.906, 11.603], [0.951, 6.9, 10.947], [8.939, 3.014, 5.832], [4.393, 4.19, 6.859], [9.164, 0.213, 7.309], [5.529, 4.785, 5.801], [1.731, 1.99, 13.137], [5.599, 0.946, 6.015], [9.341, 0.075, 5.691], [2.134, 7.263, 11.957], [7.541, 5.536, 7.37], [2.897, 3.779, 6.254], [3.557, 4.136, 12.734], [0.413, 10.182, 5.43], [8.28, 0.438, 8.629], [7.887, 3.273, 16.629], [4.138, 5.215, 8.092], [7.196, 8.347, 5.818], [1.183, 5.389, 10.33], [7.294, 7.791, 11.401], [0.383, 0.166, 9.942], [10.114, 1.418, 10.693], [1.327, 9.507, 9.331], [0.064, 9.389, 16.404], [1.435, 9.415, 7.67], [3.192, 10.084, 5.781], [8.231, 4.339, 5.129], [9.59, 1.149, 12.177], [5.116, 2.912, 7.555], [6.744, 0.899, 8.344], [8.36, 6.49, 9.554], [7.1, 5.345, 5.811], [7.702, 2.66, 6.856], [7.386, 6.855, 8.314], [2.788, 9.921, 9.946], [7.171, 6.848, 5.13], [1.497, 3.831, 10.015], [4.44, 6.342, 9.176], [3.132, 2.686, 13.444], [5.609, 5.729, 13.69], [4.116, 9.256, 9.341], [8.414, 6.629, 11.184], [6.946, 9.236, 10.798], [1.708, 10.411, 6.413], [7.702, 8.119, 7.348], [9.097, 1.572, 5.04], [4.19, 4.122, 11.218], [4.067, 9.066, 13.75], [4.488, 10.1, 8.01], [6.295, 1.896, 7.153], [0.838, 8.034, 9.767], [1.27, 0.947, 18.229], [5.653, 8.899, 5.836], [4.717, 10.113, 6.401], [10.487, 3.394, 6.343], [3.008, 3.406, 10.414], [7.663, 4.855, 16.39], [3.589, 7.712, 9.106], [4.856, 6.149, 23.959], [3.744, 3.902, 17.861], [5.289, 6.265, 18.531], [6.295, 9.652, 22.433], [7.552, 1.215, 16.406], [9.111, 0.743, 18.003], [1.422, 7.974, 18.324], [8.045, 0.963, 19.848], [2.67, 7.717, 19.9], [7.206, 9.743, 16.7], [3.762, 5.91, 19.87], [6.209, 4.376, 18.75], [2.414, 6.151, 23.908], [1.044, 2.651, 22.428], [10.107, 9.651, 23.959], [5.18, 0.902, 22.142], [6.553, 6.296, 20.34], [5.176, 2.543, 18.652], [6.693, 1.073, 18.365], [10.429, 7.901, 22.145], [5.618, 9.636, 18.192], [5.181, 7.9, 22.146], [8.722, 5.542, 17.398], [10.43, 4.402, 22.143], [0.055, 9.75, 18.44], [2.414, 2.651, 23.901], [6.65, 9.656, 20.168], [8.96, 4.399, 23.536], [6.298, 2.651, 22.438], [7.821, 4.456, 19.903], [10.107, 6.15, 23.959], [7.968, 7.926, 19.821], [1.268, 2.672, 20.301], [5.18, 4.4, 22.145], [2.456, 0.898, 21.946], [9.643, 1.667, 15.62], [1.045, 6.152, 22.433], [2.414, 9.654, 23.906], [3.708, 4.398, 23.534], [7.665, 2.654, 23.915], [7.708, 4.396, 21.952], [4.444, 1.694, 13.137], [2.473, 4.315, 19.651], [0.003, 6.272, 18.315], [7.708, 0.906, 21.952], [0.444, 6.752, 16.294], [7.707, 7.9, 21.951], [4.855, 9.65, 23.957], [3.708, 0.899, 23.531], [6.564, 2.549, 20.378], [6.294, 6.15, 22.435], [4.392, 8.28, 19.168], [3.709, 7.899, 23.535], [7.665, 9.654, 23.906], [9.229, 9.732, 20.075], [2.458, 4.402, 21.947], [1.592, 9.66, 20.234], [8.959, 7.9, 23.535], [10.108, 2.649, 23.956], [10.429, 0.9, 22.141], [1.26, 6.14, 20.211], [0.975, 4.47, 18.178], [4.856, 2.648, 23.96], [6.677, 7.741, 18.203], [5.464, 1.77, 16.459], [2.507, 1.05, 19.837], [7.665, 6.152, 23.908], [7.036, 3.513, 13.663], [3.716, 6.533, 17.152], [2.457, 7.9, 21.951], [1.045, 9.651, 22.432], [8.96, 0.9, 23.536], [9.065, 9.554, 14.126], [4.246, 9.404, 16.653], [5.579, 3.338, 11.072], [6.578, 1.992, 12.404], [6.881, 8.314, 14.295], [4.008, 4.895, 15.806], [10.322, 2.592, 17.719], [4.112, 7.293, 12.969], [2.133, 10.341, 15.075], [6.111, 5.407, 16.552], [6.909, 0.624, 14.393], [9.082, 6.085, 19.889], [3.221, 2.964, 15.049], [3.762, 2.746, 20.085], [2.064, 8.064, 16.076], [4.24, 0.397, 15.191], [4.214, 0.598, 18.866], [0.26, 0.638, 14.238], [8.993, 2.863, 19.5], [8.046, 5.512, 14.892], [8.638, 8.117, 16.023], [9.3, 8.045, 18.22], [2.992, 6.52, 14.655]]}, "structure_after_r2SCAN": {"cell_angstrom": [10.5, 10.5, 29.0], "elements": "Si O O O O O O O O O Si O Si O O Si Si Si O O O O Si O O O O O Si O O Si O O O Si Si O O O O O O O O Si O Si O O Si Si Si O Si Si Si Si O O Si O O Si O O O Si O O Si O O O Hf Hf Hf O O Hf Hf O O O O Hf O O O Hf O O Hf O O O Hf O O Hf Hf Hf O Hf O O O O Hf O Hf O O O Hf Hf O O O O Hf O Hf O Hf O O O O Hf O O O O O O O Hf O O O O Hf Hf O O O Ce O Ce Gd Ce O O O O O O Ce Ce O Ce O O Gd O O", "tags": "10111111100010110000100100100100111111000100100010111111100011001100011121121111111122221112121212122121122122222111212221212212122211211121122211111111111111111111111", "positions_angstrom": [[7.123, 5.315, 13.612], [1.604, 3.578, 8.45], [8.837, 1.605, 9.62], [0.384, 2.92, 10.614], [7.897, 5.554, 12.186], [7.984, 9.629, 9.589], [7.092, 10.288, 12.058], [4.334, 5.833, 10.668], [5.36, 9.283, 10.369], [5.848, 6.997, 8.813], [1.526, 3.075, 6.917], [8.261, 9.441, 5.186], [7.46, 9.841, 13.673], [1.726, 1.472, 6.852], [9.973, 6.979, 11.612], [0.979, 6.977, 10.942], [8.939, 3.014, 5.832], [4.393, 4.19, 6.859], [9.164, 0.213, 7.309], [5.529, 4.785, 5.801], [1.754, 2.157, 13.211], [5.599, 0.946, 6.015], [9.341, 0.075, 5.691], [2.187, 7.38, 11.901], [7.541, 5.536, 7.37], [2.897, 3.779, 6.254], [3.486, 4.371, 12.756], [0.413, 10.182, 5.43], [8.28, 0.438, 8.629], [7.774, 3.487, 16.552], [4.138, 5.215, 8.092], [7.196, 8.347, 5.818], [1.182, 5.475, 10.288], [7.33, 7.879, 11.418], [0.419, 0.269, 9.869], [10.129, 1.484, 10.652], [1.326, 9.554, 9.321], [0.059, 9.702, 16.293], [1.435, 9.415, 7.67], [3.192, 10.084, 5.781], [8.231, 4.339, 5.129], [9.66, 1.17, 12.144], [5.116, 2.912, 7.555], [6.744, 0.899, 8.344], [8.352, 6.517, 9.572], [7.1, 5.345, 5.811], [7.702, 2.66, 6.856], [7.386, 6.855, 8.314], [2.79, 9.937, 9.957], [7.171, 6.848, 5.13], [1.486, 3.91, 10.003], [4.416, 6.385, 9.136], [3.117, 2.929, 13.498], [5.624, 5.902, 13.66], [4.102, 9.264, 9.328], [8.444, 6.709, 11.197], [6.941, 9.29, 10.777], [1.708, 10.411, 6.413], [7.702, 8.119, 7.348], [9.097, 1.572, 5.04], [4.136, 4.302, 11.257], [4.383, 9.525, 13.304], [4.488, 10.1, 8.01], [6.295, 1.896, 7.153], [0.803, 8.106, 9.769], [1.314, 1.216, 18.095], [5.653, 8.899, 5.836], [4.717, 10.113, 6.401], [10.487, 3.394, 6.343], [2.995, 3.515, 10.452], [7.637, 5.078, 16.423], [3.563, 7.745, 9.003], [4.945, 6.474, 23.81], [3.829, 4.18, 17.758], [5.352, 6.583, 18.451], [6.384, 9.977, 22.284], [7.617, 1.455, 16.314], [9.14, 1.024, 17.907], [1.435, 8.269, 18.228], [8.077, 1.273, 19.726], [2.725, 8.026, 19.773], [7.214, 10.014, 16.578], [3.814, 6.226, 19.752], [6.236, 4.681, 18.68], [2.504, 6.476, 23.759], [1.134, 2.976, 22.278], [10.196, 9.976, 23.81], [5.269, 1.227, 21.992], [6.622, 6.619, 20.194], [5.243, 2.833, 18.584], [6.725, 1.364, 18.241], [10.518, 8.226, 21.996], [5.647, 9.936, 18.075], [5.27, 8.225, 21.997], [8.707, 5.611, 17.529], [10.52, 4.727, 21.994], [0.075, 10.045, 18.355], [2.504, 2.977, 23.752], [6.699, 9.971, 20.018], [9.05, 4.725, 23.387], [6.387, 2.976, 22.288], [7.906, 4.796, 19.745], [10.196, 6.476, 23.81], [8.011, 8.247, 19.711], [1.337, 2.985, 20.129], [5.27, 4.725, 21.996], [2.545, 1.224, 21.796], [9.63, 1.889, 15.517], [1.135, 6.477, 22.284], [2.504, 9.98, 23.757], [3.797, 4.724, 23.384], [7.755, 2.979, 23.766], [7.798, 4.722, 21.803], [4.469, 2.002, 13.12], [2.559, 4.626, 19.542], [0.043, 6.566, 18.296], [7.797, 1.232, 21.803], [0.312, 7.02, 16.244], [7.796, 8.226, 21.802], [4.945, 9.975, 23.808], [3.798, 1.224, 23.382], [6.619, 2.837, 20.236], [6.384, 6.475, 22.286], [4.446, 8.58, 19.045], [3.799, 8.224, 23.385], [7.754, 9.98, 23.757], [9.278, 10.044, 19.966], [2.547, 4.728, 21.798], [1.647, 9.976, 20.091], [9.049, 8.226, 23.386], [10.198, 2.975, 23.807], [10.518, 1.226, 21.992], [1.332, 6.458, 20.088], [1.075, 4.815, 18.074], [4.945, 2.974, 23.81], [6.734, 8.044, 18.078], [5.492, 1.875, 16.277], [2.56, 1.354, 19.701], [7.755, 6.477, 23.759], [7.025, 3.676, 13.708], [3.7, 6.784, 17.092], [2.547, 8.226, 21.802], [1.134, 9.976, 22.282], [9.05, 1.226, 23.386], [9.035, 9.688, 14.035], [4.282, 9.595, 16.524], [5.562, 3.563, 11.127], [6.567, 2.18, 12.393], [6.812, 8.503, 14.206], [4.027, 5.201, 15.743], [10.39, 2.913, 17.657], [4.225, 7.606, 12.884], [2.164, 10.235, 14.827], [6.13, 5.745, 16.522], [6.966, 0.837, 14.258], [9.153, 6.431, 19.848], [3.214, 3.214, 15.088], [3.825, 3.04, 19.976], [2.015, 8.309, 16.003], [4.303, 0.544, 15.052], [4.248, 0.904, 18.714], [0.263, 0.729, 14.213], [9.034, 3.16, 19.409], [8.063, 5.723, 14.921], [8.627, 8.306, 15.947], [9.341, 8.324, 18.137], [3.1, 6.92, 14.565]]}, "run_times": ["melt and quench of 2 cells with the learned potential PET-MAD, 64 runs (167 atoms): 2,707 to 6,148 s each on 4 vCPUs (AMD EPYC, Intel Xeon).", "r²SCAN relaxation in VASP, 127 runs (167 atoms): 1,610 to 22,745 s each on 16 vCPUs (AMD EPYC, Intel Xeon).", "HSE06 single point in VASP, 4 runs (167 atoms): 1,684 to 2,945 s each on 16 vCPUs (AMD EPYC, Intel Xeon).", "r²SCAN relaxation in VASP, with no result as it passed its time limit: 24,004 s on 16 vCPUs (Intel Xeon)."]}